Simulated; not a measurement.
{"formula": "RbPb2PuBr8", "space_group": "P2/m", "property": "magnetic ground state among collinear orders", "method": {"name": "r²SCAN+rVV10", "program": "dft", "known_error": "On compounds of Ce, Yb and the actinides in our tests, it told rightly whether a magnet has a net moment or is an antiferromagnet in 29 of 41, and gave moments to 30 of 43 that have no magnetic order."}, "notes": ["The moments are spins alone, and a site's is that within a sphere whose radius is about 0.4 of its atom's shortest bond.", "The values with spin–orbit coupling rest on a further run, with no atom moved and the spins started along c. All the others leave it out. A small change in an actinide's spin doesn't show that the coupling matters little.", "A partly filled 5f shell has several states in r²SCAN, and a calculation can end in one that is up to 0.1 eV per atom above the lowest, with another gap and another ranking of the magnetic orders.", "The moments on plutonium are the spins alone, without the orbital moment, which opposes the spin and is usually as large or larger. The real moments on plutonium, and their order, may be quite different, or they may vanish. With five 5f electrons plutonium's real moment is about 1 μB at most, and with six it is zero, so a larger spin here doesn't mean a larger real moment.", "r²SCAN puts the filled 5f levels of plutonium too high and the empty ones too low, so the real gap may be much wider than r²SCAN's, as it was by 1.5 to 2 eV in our tests of three dioxides.", "With spin–orbit coupling a gap in r²SCAN+rVV10 is usually too narrow, so it needn't be nearer the real one than the gap without."], "caution": "Some of these results are doubtful; see the notes after them.", "values": {"magnetic_order": "ferromagnetic", "kind_of_order_is_decided_in_this_method": false, "net_moment_μB_per_formula_unit": 5.0, "magnetisation_T": 0.13, "site_moments_μB": {"Pu": 4.8}, "with_spin_orbit": {"sizes_of_spin_moments_μB": {"Pu": 4.64}, "net_spin_moment_μB_per_formula_unit": 4.86}, "without_it_on_the_same_k_points": {"sizes_of_spin_moments_μB": {"Pu": 4.8}, "net_spin_moment_μB_per_formula_unit": 5.0}, "list_of_orders": [{"order": "spins opposed in none of the Pu–Pu pairs at 6.93 Å, none at 7.04 Å and all at 9.20 Å", "energy_meV_per_magnetic_atom": -0.7}, {"order": "spins opposed in all of the Pu–Pu pairs at 6.93 Å, none at 7.04 Å and all at 9.20 Å", "energy_meV_per_magnetic_atom": -0.3}, {"order": "spins opposed in all of the Pu–Pu pairs at 6.93 Å, all at 7.04 Å and none at 9.20 Å", "energy_meV_per_magnetic_atom": -0.3}, {"order": "parallel spins", "energy_meV_per_magnetic_atom": 0}]}, "structure": {"cell": {"a": 6.926, "b": 9.197, "c": 7.041, "beta": 90.92}, "sites": [["Rb", "1a", 0, 0, 0], ["Pb", "2l", 0.5, 0.2488, 0.5], ["Pu", "1b", 0, 0.5, 0], ["Br", "2m", 0.2573, 0, 0.6106], ["Br", "2n", 0.2341, 0.5, 0.6586], ["Br", "4o", 0.2605, 0.2826, 0.1403]], "relaxed_in": "r²SCAN+rVV10", "starting_structure": "a calculated one from the Alexandria database"}, "ground_state": {"method": "r²SCAN+rVV10", "program": "dft", "energy_above_hull_meV_per_atom": 76}, "notes_on_the_results": {"notes": ["By their coarse meshes of k-points, the list's energies can be several meV off.", "The lowest orders that were compared lie within 1 meV per magnetic atom of each other, so in this method the crystal would order only below about 10 K, if at all, unless other pairs of spins couple more strongly.", "The magnetic order is undecided, since the lowest states are too close to rank with confidence. One of them has opposed spins and no net moment, and the values are for another.", "This is the lowest state found from eight collinear starts. The list's distances and energies, per Pu, are from rougher runs with fewer k-points, on the structure relaxed from parallel spins. With the full k-points, and relaxed only where that promised a gain, the best other state lies within 0.1 meV per Pu of it. In the rougher runs, an opposed order at +0.6 meV per Pu has a gap in r²SCAN+rVV10 that is 0.07 eV wider than parallel spins'. The list leaves out further states, from +0.1 up."]}}